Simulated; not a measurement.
{"material": "amorphous Al₅₉Ti₂₉Hf₁₂ oxide", "nominal_atomic_percent": {"Al": 21.81, "Hf": 4.44, "O": 63.03, "Ti": 10.72}, "how_its_cells_were_made": "The learned potential PET-MAD-S 1.6 cooled 6 melts of about 101 atoms (starting temperature 3000 to 3500 K) at 66 to 77 K/ps, with its pressure corrected to DFT's, to 45% of their starting temperature, and then to 300 K in a few ps. VASP, in r²SCAN+rVV10 without spin, then relaxed each glass's atoms and volume at 0 K. Springs kept the hot anions from pairing. So fast a quench leaves more disorder than a real glass has, and the composition may really crystallise or unmix.", "cell": "Number 2 of 6. One cell's values scatter about the glass's.", "atoms_in_the_cell": {"Al": 22, "Hf": 5, "O": 65, "Ti": 11}, "structure": {"method": "A learned potential's quench, last relaxed in r²SCAN+rVV10 by our DFT code.", "cubic_cell_side_angstrom": 10.474, "positions_angstrom": {"Al": [[8.88, 4.7, 2.69], [7.14, 2.59, 0.17], [3.28, 3.72, 3.01], [5.8, 10.42, 7.09], [8.15, 4.71, 7.71], [2.54, 8.34, 1.75], [9.15, 9.52, 5.06], [8.02, 7.71, 8.01], [1.83, 10.01, 5.88], [7.76, 5.53, 0.06], [5.33, 7.36, 6.49], [1.94, 2.47, 9.36], [0.54, 2.03, 6.61], [10.42, 6.22, 9.15], [2.75, 6.27, 9.83], [1.42, 7.8, 4.56], [8.35, 1.32, 2.58], [3.23, 0.64, 1.27], [9.73, 3.13, 9.68], [4.66, 0.94, 9.38], [0.41, 10.34, 0.85], [5.01, 8.19, 9.22]], "Hf": [[3.6, 2.48, 6.31], [9.0, 0.31, 8.39], [5.9, 4.44, 4.83], [8.28, 6.6, 5.06], [8.27, 2.06, 5.53]], "O": [[2.71, 4.3, 1.39], [7.31, 0.83, 6.88], [7.61, 3.82, 6.31], [6.89, 4.65, 8.95], [0.74, 2.95, 0.16], [9.64, 1.07, 1.44], [1.52, 2.82, 3.52], [0.15, 10.35, 9.55], [0.44, 9.23, 5.05], [4.91, 0.16, 0.6], [9.79, 5.44, 4.25], [7.46, 5.1, 3.71], [7.57, 9.36, 1.45], [10.22, 8.85, 1.51], [5.0, 4.06, 6.76], [6.14, 7.42, 8.05], [2.24, 5.14, 3.72], [3.96, 2.09, 2.24], [5.39, 9.07, 5.95], [5.4, 7.88, 2.96], [8.55, 6.24, 7.02], [8.64, 6.73, 9.52], [1.98, 3.93, 6.06], [5.49, 7.91, 0.39], [3.0, 1.23, 10.0], [3.79, 6.59, 6.51], [4.23, 3.14, 4.47], [1.67, 5.63, 8.45], [4.21, 5.35, 9.45], [0.32, 7.83, 8.45], [3.55, 9.61, 2.46], [3.24, 7.86, 9.14], [3.29, 6.8, 1.17], [2.85, 8.84, 4.96], [8.64, 6.23, 1.62], [4.31, 0.72, 4.83], [9.66, 4.56, 8.66], [8.33, 8.49, 6.24], [9.79, 0.66, 6.5], [6.86, 1.85, 1.77], [10.07, 3.07, 5.62], [8.54, 0.47, 4.14], [8.77, 8.16, 3.81], [5.3, 9.84, 8.7], [1.94, 1.29, 5.9], [0.16, 4.51, 2.15], [4.76, 5.03, 3.13], [8.39, 1.92, 9.45], [8.43, 3.86, 0.52], [1.53, 0.96, 1.76], [1.52, 7.46, 2.87], [4.66, 1.26, 7.47], [2.11, 9.8, 7.56], [6.29, 6.38, 5.44], [6.23, 5.45, 0.92], [1.04, 6.29, 0.17], [9.14, 2.87, 3.1], [5.61, 2.47, 9.73], [0.48, 2.27, 8.33], [2.0, 9.36, 0.44], [5.92, 10.36, 3.25], [6.65, 2.51, 4.35], [3.18, 3.18, 8.31], [1.1, 6.52, 5.72], [8.02, 9.27, 8.82]], "Ti": [[1.62, 5.61, 1.88], [4.51, 9.5, 4.26], [5.04, 4.04, 8.66], [1.54, 8.99, 9.0], [5.08, 6.35, 1.88], [8.76, 8.07, 1.94], [5.76, 9.3, 1.56], [5.35, 1.64, 3.33], [0.42, 2.51, 2.03], [0.77, 4.31, 4.52], [2.29, 5.67, 6.75]]}}, "density": {"method": "The volume that VASP's r²SCAN+rVV10 gave after the learned potential's quench.", "known_error": "It was 4% from the measured density (root mean square) in 45 oxide glasses and dense films.", "g_per_cm3": 4.41}, "thermal_conductivity": {"method": "Calculated by the harmonic theory of Allen and Feldman, in r²SCAN+rVV10 without spin, by our plane-wave PAW DFT code. That relaxed the cell's atoms again at its volume, to 0.003 eV/Å, and found its force constants by perturbation theory, at 500 eV and Γ. They were interpolated to 4×4×4 wavevectors, with the long-ranged forces of the Born charges. A mode's diffusivity sums its couplings to the others by the heat flux, and we gave that sum's delta function a Gaussian's standard deviation of 1.3 meV, which is four spacings of the lower half of the modes. The modes have Bose–Einstein statistics, and the structure is frozen at every temperature. Anharmonicity, the long free paths of sound waves, any electrons' heat and a film's interfaces are left out.", "known_error": "It usually reads low, and it failed its check on films. For about 55 bulk oxide glasses at room temperature, it gave a median 0.8 of the measured value, and 0.65 to 1.1 for eight in ten. About a quarter of those were measured as diffusivities, which we multiplied by our own heat capacities. For 19 oxide and nitride films the median was 0.8 too, but that range was 0.5 to 1.6, and it predicted the changes between one laboratory's films no better than assuming none. In–Zn and In–Ga–Zn oxides read 0.45 to 0.75, and no oxide of Hf or Zr could be checked. Other temperatures are nearly unchecked, and the cold values can be much lower still, as Si₃N₄'s was at 100 K.", "at_300_k_w_per_m_k": 1.19, "along_x_y_and_z_at_300_k_w_per_m_k": [1.24, 1.23, 1.1], "by_temperature_w_per_m_k": {"100 K": 0.483, "150 K": 0.742, "200 K": 0.94, "250 K": 1.09, "300 K": 1.19, "400 K": 1.33, "500 K": 1.41, "600 K": 1.46}}, "dielectric_response": {"method": "Perturbation theory in r²SCAN+rVV10 by our DFT code, on a shifted 2×2×2 mesh, with the ions' part from the harmonic modes at Γ. One soft mode can dominate that part in a cell.", "known_error": "These weren't themselves checked against measurements. In 356 oxide cells both constants were a median 2% above those of a method in VASP, whose static constant erred by about 25% against measured oxides. That one was 1.6 to 1.8 times too high for five of nine films with much La or Zr, and only 0.4 to 0.6 of the four highest measured constants, those of Nb₂O₅, SrTa₂O₆, LaLuO₃ and a bismuth borate.", "electronic_dielectric_constant": 3.75, "static_dielectric_constant": 14.9, "mean_born_charges_e": {"Al": 3.07, "Hf": 4.76, "O": -2.14, "Ti": 4.33}}, "run_times": ["r²SCAN+rVV10 relaxation, perturbation theory with a field and Allen–Feldman sums in our DFT code (103 atoms): 478 s on 16 vCPUs (AMD EPYC)."]}